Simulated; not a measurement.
{"title": "Electromigration: the electrons' wind on dissolved Mn as it jumps into a vacancy of Nb", "method": "Plane-wave PAW DFT, at 570 eV with a Fermi–Dirac smearing of 0.1 eV and no spin–orbit coupling, in a cell of 64 sites at the cold lattice. r²SCAN relaxed this named jump's ends, from shaken starts, and its path, by a nudged elastic band of five images, and searched its start and top for lower electronic states. Other routes through the crystal weren't searched here. On a spline through that band, and with no further relaxation, 19 images (half of them by symmetry) gave self-consistent Hamiltonians on 5×5×5 k-points, which the program projected on s, p and d orbitals on 2×2×2. The highest energy is that of a parabola through the top three. The wind is from our own script, and not from that program. It sets each Hamiltonian into the infinite crystal, solves for the scattered waves at the Fermi level (broadened by 0.06 eV) to all orders, fills them as a current would with one relaxation time for all, in both spins, and sums their work on the atom and its yielding neighbours. Between images it interpolates the Hamiltonians by a cubic, and takes more points of that wherever the force peaks. PBEsol and RPBE take the same path, scaled to each one's own volume of the crystal, and start from the same spin state. This is a jump in the bulk, whereas atoms in a thin line mostly move along its boundaries and faces.", "our tests": "From cells of 64 sites to ones of 108 or 125, r²SCAN's K changed by 1 to 11% for the own atoms of Al, Cu and Mo, by 9 µΩ·cm (over half of a value near zero) for Rh's, and by 40% for Ni in NiAl. From about 100 sites to twice as many, it changed by 7% for that jump and by 4% for one of Al in CuAl2. Twice as many images changed it by 2% or less for Mn in Cu and Nb in Al3Nb, by 3 and 12 µΩ·cm (17% and nearly all, of values near zero) for Ir in IrAl and Rh in RhSi, and by 6 to 48% for Co in Cu, Rh, Ir, W and Co2Si, whose electronic state seems to switch on the way. A band of 11 images changed it by at most 5% in five crooked jumps, and twice the broadening raised Mo's by 11%. On unrelaxed jumps in PBEsol, a rough second route through the program's own linear response gave the force at the top within about 15% in Cu and Al and 35% in Mo. The single relaxation time is untested, and matters most where electrons and holes nearly cancel.", "lab check": "This method missed its lab check. Against 14 firmly measured effective charges times resistivities, nearly all in noble or simple metals, the main method had the wrong sign in 1 (sodium, whose cold cell distorted), and erred by a factor of 1.7 on average, with a wrong sign counted as tenfold. Against 14 less certain ones it had the wrong sign in 4, and the factor was 3.3. In transition metals its sign was wrong in 3 of 4. Most measurements include the direct force, and laboratories differ severalfold. We found none for Ru, Mo, Rh, Ir, W or a compound.", "host": {"formula": "Nb", "structure": "bcc", "space group": "Im-3m (229)", "a, b and c in r²SCAN, Å": [3.304, 3.304, 3.304]}, "jump": {"sites": "from the Nb site to another", "length, Å": 2.86, "in units of a, b and c": [0.5, 0.5, 0.5]}, "result": {"about": "K is the current's work over the whole jump, divided by the jump's length, the charge e and the current density. It's negative where the atom is pushed along the electrons' flow, towards the anode, and K over the metal's resistivity is the wind's part of this jump's effective charge Z*. The field's direct force isn't in it. An element's measured Z* combines all the jumps that carry it through the crystal, and a solute's also has the flow of vacancies around it.", "the wind's coefficient K, in µΩ·cm, for a current along the jump": {"r²SCAN": 44, "PBEsol": 43, "RPBE": 46}, "K with the Fermi level 0.05 eV lower and higher, in r²SCAN": [46, 42], "direction": "As calculated, with the current along the jump, the wind pushes it against the electrons' flow in each method, and their range is 7% of their mean. K's real sign may be the opposite, since this method often had the wrong sign against the few, uncertain measurements in transition metals.", "the size of its mean force at 10 MA/cm², in r²SCAN, eV/µm": 0.044, "the highest energy over the start, with no current, eV": {"r²SCAN": 0.9, "PBEsol": 0.94, "RPBE": 0.81}, "rates": {"about": "The common logarithm of (kT/h) exp(−E/kT), per second, for this jump once the vacancy is there, with the highest energy as E. The prefactor is assumed, so it may be a power of ten or two off. In our tests, larger cells changed such barriers by up to 7%, or by up to about 2.5 powers of ten at 105 °C.", "105 °C": {"r²SCAN": 0.9, "PBEsol": 0.4, "RPBE": 2.1}, "400 °C": {"r²SCAN": 6.4, "PBEsol": 6.1, "RPBE": 7.1}}}, "along the path, in r²SCAN": {"the atom's progress along the jump at each image, Å": [0.0, 0.13, 0.27, 0.41, 0.57, 0.74, 0.91, 1.08, 1.26, 1.43, 1.61, 1.78, 1.95, 2.12, 2.29, 2.45, 2.59, 2.73, 2.86], "energy at each image, eV": [0.0, 0.03, 0.1, 0.21, 0.34, 0.5, 0.65, 0.78, 0.86, 0.9, 0.86, 0.78, 0.65, 0.5, 0.34, 0.21, 0.1, 0.03, 0.0], "K in each stretch between images, µΩ·cm": [23, 27, 35, 49, 61, 65, 57, 40, 27, 27, 41, 56, 65, 61, 49, 35, 26, 23], "its nearest atoms in r²SCAN, Å": {"at the start": ["3 Nb at 2.85", "2 Nb at 2.88", "2 Nb at 2.89", "1 Nb at 3.15", "2 Nb at 3.16", "3 Nb at 3.28"], "at the top": ["4 Nb at 2.80", "2 Nb at 2.81"]}, "its moment at each image, μB": [3.6, 3.6, 3.7, 3.7, 3.7, 3.7, 3.8, 3.8, 3.8, 3.8, 3.8, 3.8, 3.8, 3.7, 3.7, 3.7, 3.7, 3.6, 3.6], "the whole defect's resistivity, µΩ·cm per at.%": {"by our script, with Ziman's formula, along the jump": {"at the start": 7.88, "at the middle image": 8.73}, "at the start, as a mean over directions": {"by that formula": 8.01, "by the program's own solver, in r²SCAN": 7.83}}}, "series": ["The electrons' wind on dissolved Mn in conductors for wiring", "The electrons' wind on atoms that jump 2.86 Å into a vacancy of Nb"], "structures, in r²SCAN": {"crystal": {"primitive vectors, Å": [[-1.6522, 1.6522, 1.6522], [1.6522, -1.6522, 1.6522], [1.6522, 1.6522, -1.6522]], "atoms, Å": ["Nb 0 0 0"], "supercell, in primitive vectors": [[4, 0, 0], [0, 4, 0], [0, 0, 4]]}, "the jump's two sites, Å": [[0.0, 0.0, 0.0], [1.6522, 1.6522, 1.6522]], "the atom and its nearest at the start, from its first site": ["Mn 0.002 0.001 0.003", "Nb -1.647 -1.646 1.648", "Nb -1.647 1.643 -1.65", "Nb 1.646 -1.645 -1.648", "Nb 1.641 -1.713 1.642", "Nb -1.716 1.641 1.642", "Nb 1.641 1.64 -1.716", "Nb -1.668 -1.668 -1.668", "Nb 3.152 0.103 0.107", "Nb 0.1 3.154 0.103", "Nb 0.101 0.1 3.157", "Nb -3.275 -0.011 -0.013", "Nb -0.008 -3.276 -0.01", "Nb -0.012 -0.012 -3.28", "Nb 0.048 3.246 3.247", "Nb 3.247 3.247 0.05", "Nb 3.248 0.047 3.25"], "the atom and its nearest at the top, from its first site": ["Mn 0.826 0.826 0.826", "Nb 1.644 -1.725 1.644", "Nb 0.008 3.378 0.008", "Nb 3.38 0.01 0.01", "Nb -1.728 1.643 1.642", "Nb 1.644 1.643 -1.73", "Nb 0.008 0.009 3.382", "Nb 0.035 3.196 3.197", "Nb 1.617 -1.544 -1.545", "Nb -1.546 1.616 -1.546", "Nb 3.198 0.036 3.198", "Nb -1.548 -1.547 1.617", "Nb 3.2 3.199 0.035", "Nb 3.233 3.232 3.226", "Nb -1.581 -1.579 -1.573", "Nb 1.624 4.976 1.626", "Nb 0.028 -3.323 0.027", "Nb 1.628 1.627 4.976", "Nb 0.024 0.025 -3.324", "Nb -3.327 0.026 0.025", "Nb 4.979 1.626 1.628"]}, "run_times": ["r²SCAN relaxation of the perfect crystal (1 atoms): 4 s on 8 vCPUs (AMD EPYC).", "r²SCAN relaxations and nudged elastic band in the DFT code (63 atoms): 4,369 s on 16 vCPUs (AMD EPYC).", "r²SCAN single points along a jump, with their models in local orbitals, in the DFT code (63 atoms): 4,185 s on 16 vCPUs (Intel Xeon).", "PBEsol stresses of the perfect crystal, for its volume, in the DFT code (1 atoms): 7 s on 8 vCPUs (AMD EPYC).", "PBEsol single points along a jump, with their models in local orbitals, in the DFT code (63 atoms): 3,435 s on 16 vCPUs (Intel Xeon 6975P-C).", "RPBE stresses of the perfect crystal, for its volume, in the DFT code (1 atoms): 7 s on 8 vCPUs (AMD EPYC).", "RPBE single points along a jump, with their models in local orbitals, in the DFT code (63 atoms): 2,175 s on 16 vCPUs (AMD EPYC).", "r²SCAN residual resistivity in the DFT code (63 atoms): 331 s on 16 vCPUs (AMD EPYC)."]}